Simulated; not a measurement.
{"formula": "AgAl3As2Te2", "space_group": "P-4m2", "property": "Seebeck coefficient against doping and temperature", "of": {"carriers": "electrons"}, "method": {"name": "Boltzmann equation at a constant relaxation time, on r²SCAN's bands with spin–orbit coupling and without rVV10", "program": "The DFT code and BoltzTraP2 26.3.1", "known_error": "In our only tests with gaps over 1 eV in r²SCAN, on three oxides and TiCoSb, whose gaps reach 2.2 eV, it fell short of all 14 measured coefficients, typically by a third. Our checks add no k-points between the lines that a note describes, so a value can occasionally be off by several times what they show, above all where many bands cross near an edge, as in a supercell."}, "notes": ["Each mass is that of one parabolic band with as many electrons and the same conductivity or Seebeck coefficient. Those are of the electrons alone, and count the undoped crystal's own among them.", "While one sign of carrier conducts, the coefficient depends on how the relaxation time changes with energy, and not on its length. The second set of values has scattering in proportion to the density of states, which in doped crystals missed measurements by more, nearly always falling short, and sometimes had the wrong sign.", "Doping only moves the Fermi level in the static crystal's bands, which is crude at 10²¹ per cm³. Phonon drag and polarons are left out, and whether the crystal can be so doped or so heated isn't calculated.", "The remaining notes are on the crystal's structure and ground state.", "r²SCAN+rVV10 puts Cu's and Ag's filled d levels too high, so such a compound's gap is typically 0.6 to 1.1 eV too narrow, and can close."], "caution": "Some of these results are doubtful; see the notes after them.", "structure": {"cell": {"a": 4.123, "c": 12.369}, "sites": [["Ag", "1a", 0, 0, 0], ["Al", "1d", 0, 0, 0.5], ["Al", "2f", 0.5, 0.5, 0.2775], ["As", "2g", 0, 0.5, 0.3886], ["Te", "2g", 0, 0.5, 0.8522]], "relaxed_in": "r²SCAN+rVV10", "starting_structure": "a calculated one, made by putting other elements into a structure from the Materials Project or the Crystallography Open Database and relaxing it with the learned potential PET-OMat"}, "values": {"net_doping_per_cm3": [1e+18, 1e+19, 1e+20, 1e+21], "seebeck_coefficient_microvolt_per_K": {"300 K": [-436, -240, -68, -43], "600 K": [-512, -314, -135, -82], "900 K": [-560, -382, -203, -116]}, "seebeck_coefficient_with_scattering_by_density_of_states_microvolt_per_K": {"300 K": [-410, -218, -52, -8], "600 K": [-480, -282, -93, -14], "900 K": [-515, -321, -128, -23]}, "seebeck_coefficient_by_axis_microvolt_per_K": {"a": {"300 K": [-436, -240, -68, -41], "600 K": [-510, -313, -132, -79], "900 K": [-554, -376, -196, -113]}, "c": {"300 K": [-377, -179, -73, -53], "600 K": [-622, -440, -366, -99], "900 K": [-770, -593, -397, -134]}}, "conductivity_over_relaxation_time_1e18_per_ohm_m_s": {"300 K": [0.067, 0.66, 5.9, 52], "600 K": [0.061, 0.61, 5.6, 51], "900 K": [0.059, 0.57, 5.5, 50]}, "conductivity_over_relaxation_time_by_axis_1e18_per_ohm_m_s": {"a": {"300 K": [0.099, 0.98, 8.8, 67], "600 K": [0.091, 0.9, 8.3, 67], "900 K": [0.086, 0.83, 7.9, 66]}, "c": {"300 K": [0.0024, 0.021, 0.079, 22], "600 K": [0.002, 0.02, 0.25, 21], "900 K": [0.0046, 0.046, 0.62, 19]}}, "undoped_seebeck_coefficient_microvolt_per_K": {"600 K": -213, "900 K": -153}, "undoped_seebeck_coefficient_with_scattering_by_density_of_states_microvolt_per_K": {"600 K": -886, "900 K": -585}, "undoped_seebeck_coefficient_by_axis_microvolt_per_K": {"a": {"600 K": -220, "900 K": -148}, "c": {"600 K": 236, "900 K": -324}}, "undoped_conductivity_over_relaxation_time_1e18_per_ohm_m_s": {"600 K": 0.00019, "900 K": 0.013}, "undoped_conductivity_over_relaxation_time_by_axis_1e18_per_ohm_m_s": {"a": {"600 K": 0.00028, "900 K": 0.018}, "c": {"600 K": 9.5e-06, "900 K": 0.00095}}, "undoped_carriers_of_each_sign_per_cm3": {"600 K": 2000000000000000.0, "900 K": 1.4e+17}, "fermi_level_above_the_conduction_band_bottom_eV": {"300 K": [-0.07, 0.0, 0.11, 0.45], "600 K": [-0.19, -0.07, 0.1, 0.44], "900 K": [-0.33, -0.15, 0.06, 0.41]}, "conductivity_mass_in_electron_masses": {"300 K": [0.42, 0.43, 0.48, 0.54], "600 K": [0.46, 0.46, 0.5, 0.55], "900 K": [0.49, 0.49, 0.52, 0.56]}, "seebeck_mass_in_electron_masses": {"300 K": [0.64, 0.62, 0.5, 1.4], "600 K": [0.58, 0.57, 0.57, 1.4], "900 K": [0.64, 0.65, 0.71, 1.4]}, "highest_power_factor_over_relaxation_time_1e10_W_per_m_K2_s": {"300 K": 9.6, "600 K": 35, "900 K": 68}, "doping_at_that_power_factor_per_cm3": {"300 K": 1e+21, "600 K": 1e+21, "900 K": 1e+21}, "seebeck_coefficient_at_that_power_factor_microvolt_per_K": {"300 K": -43, "600 K": -82, "900 K": -116}, "with_a_coefficient_of_at_least_100_microvolt_per_K": {"highest_power_factor_over_relaxation_time_1e10_W_per_m_K2_s": {"300 K": 4.4, "600 K": 14}, "doping_at_that_power_factor_per_cm3": {"300 K": 3e+19, "600 K": 3e+20}, "seebeck_coefficient_at_that_power_factor_microvolt_per_K": {"300 K": -164, "600 K": -100}}, "gap_of_these_bands_eV": 1.13}, "ground_state": {"method": "r²SCAN+rVV10", "program": "dft", "energy_above_hull_meV_per_atom": 32, "magnetic_order": "none"}, "notes_on_the_results": {"notes": ["The undoped crystal's own electrons and holes change the coefficient by 10 μV/K or more up to 10¹⁸ per cm³ at 900 K, and the second set's often at heavier doping and lower temperature too. Those values hang on the gap, and on giving electrons and holes the same relaxation time. r²SCAN usually makes a gap too narrow. HSE06 gives these bands a gap of 1.46 eV.", "The bands have a gap of 1.13 eV, against a gap of 1.17 eV without spin–orbit coupling.", "The sums count the calculated bands' states within 1.2 eV of the band edges, with BoltzTraP2's limit on the Fermi function's argument (fd._FD_XMAX) set to 60. For the second set, our script finds the mean squared velocity at each energy in bins of 0.005 meV, on up to eight randomly shifted k-meshes.", "BoltzTraP2 interpolated the bands from 466 k-points that symmetry leaves distinct, and misses further points near the edges by about 1 meV. The crystal's lattice planes lie up to 12.4 Å apart, so each k-point near a band edge was put on a line of 12 across the zone, at right angles to those planes. As a check, the sums were repeated with lines of half as many, and with a Fourier series that is smoother from one line to the next, each time with other random shifts. That changes the given tables of Seebeck coefficients and conductivities by 2% or less, with a coefficient's size taken as at least 86 μV/K and at most 500.", "The undoped values hang on the gap, and the coefficient above all on the assumption that electrons and holes have the same relaxation time. At 600 K they hold only for a perfect crystal, since a real one's defects can outnumber so few carriers. At 300 K so few carriers cross the gap that they aren't given.", "The values without an axis are for grains of all orientations side by side. It can conduct under 5% as well along c as it does at best, so the coefficient there is of little use, and a few carriers of the other sign can set it.", "The highest power factor is sought among the dopings of 10¹⁷ to 10²¹ per cm³ that give the coefficient the carriers' own sign, and leave the Fermi level within 0.5 eV of the gap. At 300, 600 and 900 K it is still rising at one of those limits. At 300 and 600 K its coefficient is under 100 μV/K in size, so the carriers' own conduction of heat would leave a poor thermoelectric."]}, "run_times": {"this_property": ["r²SCAN single point, 2 runs (8 atoms): 10 s (50 k-points) and 10 s (243 k-points) on 4 vCPUs.", "r²SCAN single point with band energies, 2 runs (8 atoms, 50 k-points): 9 s (bands at 10 k-points) and 12 s (bands at 42 k-points) on 4 vCPUs (AMD EPYC).", "r²SCAN+SOC single point with band energies, 3 runs (8 atoms, 50 k-points): from 19 s (bands at 30 k-points) to 70 s (bands at 246 k-points) on 16 vCPUs (AMD EPYC), summing to 2.1 min.", "r²SCAN+SOC single point with band energies (8 atoms, 50 k-points, bands at 111 k-points): 2.4 min on 4 vCPUs (Intel Xeon).", "BoltzTraP2, band interpolation and Boltzmann transport, 3 runs (8 atoms, 14 bands): from 18 s to 22 s (both of those: 466 irreducible k-points) on 4 vCPUs (AMD EPYC), summing to 59 s.", "Together these used 50 vCPU-minutes."]}}